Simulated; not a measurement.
{"property": "formation energy and charge levels of a defect in a 2D semiconductor or insulator", "host": "monolayer ZrS₂ (1T)", "formula": "ZrS2", "defect": "Nb on a site of Zr beside P on a site of S", "symbol": "Nb_Zr–P_S", "series": ["Atoms on a site of Zr, beside P on a site of S, in monolayer ZrS₂, with what is put in changing", "Monolayers with Nb on the site of a cation beside P on the site of an anion, with the host changing"], "method": "Plane-wave PAW DFT in our DFT code, on a free-standing monolayer that repeats only in its plane, with no symmetry and no vibrations. r²SCAN+rVV10 made 71 rough relaxations in a cell of 36 sites at one k-point, from different sites, remade bonds, random moves and net spins, and from the lowest neutral shapes among 120 relaxations in a learned potential. The search had no starts from the learned potential PET-MAD. In 3,051 other cases its starts gave a neutral form over 0.1 eV (4% of a typical gap) below the other first starts' in 1.0%, and such a form of another defect in 2.4%. That test covered only neutral states. r²SCAN+rVV10 relaxed the lowest few at each charge in the main cell of 108 sites at Γ, and HSE06, which has no dispersion here, relaxed the lowest few of those, and each charge's shape at the next. r²SCAN+rVV10 also tried HSE06's lowest. rev-vdW-DF2 relaxed only r²SCAN+rVV10's lowest, or failing that HSE06's. Each of these three functionals has its own lattice, which is held. Forces were brought under 0.025 eV/Å. The charges from −2 to +2 were tried. The screened hybrid is a single point on HSE06's structure. It is r²SCAN with a share of exact exchange that follows the sheet's calculated screening, from 9% at short range to 100% at long range. Spin–orbit coupling is only in the values that name it, which are single points with any moment along the normal. Each listed charge's lowest state in the main cell was tested by our DFT code's search for lower electronic states. A charged cell is corrected to a lone defect by our own form of the dielectric-slab correction (after Komsa and others, Phys. Rev. X 4, 031044), with r²SCAN+rVV10's static polarisabilities and the far atoms' potentials. VASP 6.6.1 repeated r²SCAN+rVV10's structures as single points.", "lab_check_and_known_error": "This kind missed its lab check for levels, sites and ionisation energies, and passed it for the type of doping. The levels were measured by tunnelling in Mo and W dichalcogenides on substrates, while these sheets are free, and are themselves uncertain by 0.1 to 0.35 eV. With spin–orbit shifts added, HSE06's one-electron levels missed 21 measured depths by 0.30 eV on average (14% of the gap, against a mark of 10%), mostly by being shallower, and ordered 87% of clearly different pairs rightly. Its charge transition levels missed 12 by 0.29 eV (15%), the screened hybrid's by 0.27 (14%), and both ordered only 55% rightly. HSE06 had the measured type of doping in 24 of 26 cases, and the site, shape or spin in 10 of 14, some of them measured on thicker crystals, and two hosts' ionisation energies missed by 3% on average. Before doubtful measurements were set aside those were 25 of 29, 10 of 15 and, for three hosts, 6%. No formation energy was checked against a measurement. In r²SCAN+rVV10, and mostly in Mo and W dichalcogenides, a cell about twice as large moved formation energies and levels by 0.02 eV on average (under 1% of the mean energy or gap), though a shallow carrier's can move by 0.2. In that functional VASP repeated 49 formation energies to 0.02 eV on average (0.7% of their mean size), and 99 levels to under 0.01 eV (0.3% of the gap). In 59 cases from across this kind, a search with three times the starts found an HSE06 state that was over 0.1 eV lower (4% of a typical gap) at 10 of 195 charges, by up to 0.85 eV, though at none in a Mo or W dichalcogenide.", "definitions": "A defect counts as named while its guests stay near their sites and no other atom leaves its own by most of a bond. Other defects of the same atoms, such as swaps, weren't searched in full. Charge transition levels are thermodynamic, between the lowest shapes and spins found at each charge, and include the weakly screened energy of charging a sheet in vacuum. Of the band gaps, only the screened hybrid's and G₀W₀'s have that energy too, so a level just beyond another method's edge (a negative depth) can be inside a free sheet's gap. The screened hybrid's depths can be a few tenths of an eV too large, as its gap is mostly wider than G₀W₀'s and lacks spin–orbit coupling. A substrate or a dielectric would narrow the gap, and make donors and acceptors shallower. A carrier spreads over the cell if its mean weight on the outer half of the atoms is over 60% of that on all. A charge that is only such a carrier isn't counted, and a method that doesn't hold a charge has no value for its levels. A defect that is positive at mid-gap acts as a donor, and one that is negative as an acceptor, while a neutral one may still be a deep trap. There two charges are given where a level lies within 0.1 eV, and a neutral defect's spread carrier counts as given up. The screening length is 2π times the in-plane polarisability. One-electron levels are Kohn–Sham eigenvalues above that method's valence band, aligned by the far atoms with no charge correction. They're among the ten bands on either side of the last filled one, less those that spread over the cell. Without spin or spin–orbit coupling each holds two electrons. HSE06's solid reservoirs have r²SCAN+rVV10's cells, which are scaled to its own minimum unless they hold layers, chains or molecules. In a limit that is rich in one of the host's elements, the monolayer sets the other's, and no further compound is considered. A method in which the monolayer is unstable against its elements has no such limits. Heights count from the bent sheet, and nearest atoms are in Å from the defect's middle, with z along the normal. Moments are Hirshfeld's. A small v is a vacancy.", "notes": ["In the screened hybrid the charge -2 is stable over less than 0.15 eV, which is within the method's error."], "host_values": {"lattice_constants_Å": {"HSE06": [3.678], "r²SCAN+rVV10": [3.678], "rev-vdW-DF2": [3.664]}, "bonds_in_HSE06_Å": {"Zr–S": [2.56]}, "band_gap_eV": {"HSE06": 2.05, "screened hybrid": 2.86, "r²SCAN+rVV10": 1.54, "rev-vdW-DF2": 1.14, "r²SCAN+rVV10 with spin–orbit coupling": 1.49, "G₀W₀ from r²SCAN, on HSE06's structure": 2.77}, "valence_band_from_the_vacuum_eV": {"HSE06": -7.11, "screened hybrid": -7.51, "r²SCAN+rVV10": -6.8, "rev-vdW-DF2": -6.59, "r²SCAN+rVV10 with spin–orbit coupling": -6.76}, "static_screening_length_in_r²SCAN+rVV10_Å": 122.3, "carriers_trapped_by_the_perfect_sheet": {"about": "In the same cells and methods, the sheet with no defect was searched for a pair of holes or of electrons that traps itself, from joined atoms and broken bonds, and in HSE06 for a single carrier, from a few distortions. A positive depth means that they are lower trapped than in the band, and a negative one that the state is metastable. No barrier to trapping was calculated, and none of this was checked against a measurement.", "states": [{"carriers": "two holes", "structure_in_HSE06": "Of the host's atoms, these have drawn together: S–S from 3.68 to 2.08 Å. Of the host's atoms, these have drawn apart: S–Zr from 2.56 to 3.67 Å (×2). The sheet bends by 0.3 Å across the cell.", "transition": "(+2/0)", "above_the_valence_band_eV": {"HSE06": -0.04, "screened hybrid": 0.24, "r²SCAN+rVV10": -0.44}}]}, "formation_energy_eV_per_formula_unit": {"HSE06": -5.29, "r²SCAN+rVV10": -5.19, "rev-vdW-DF2": -4.7}}, "formation_energy_when_neutral_eV": {"from bcc Nb, black P, hcp Zr and α-S": {"HSE06": 3.95, "r²SCAN+rVV10": 3.99, "rev-vdW-DF2": 3.67, "r²SCAN+rVV10 in VASP": 3.99}, "on the two limits": "They are lower bounds, since a guest's own compounds with the host's elements may form first, which can raise them by several eV.", "Zr-rich, with Nb from bcc Nb and P from black P": {"HSE06": 1.3, "r²SCAN+rVV10": 1.39, "rev-vdW-DF2": 1.32}, "S-rich, with Nb from bcc Nb and P from black P": {"HSE06": -1.35, "r²SCAN+rVV10": -1.2, "rev-vdW-DF2": -1.03}}, "energy_to_part_it_into_its_two_neutral_defects_eV": {"HSE06": 1.45, "r²SCAN+rVV10": 1.46, "rev-vdW-DF2": 1.38}, "charge_with_the_Fermi_level_at_mid_gap": {"HSE06": "0", "screened hybrid": "0", "r²SCAN+rVV10": "0", "rev-vdW-DF2": "0"}, "charges_stable_within_the_gap": {"HSE06": [2, 0, -1], "screened hybrid": [2, 0, -1, -2]}, "charge_transition_levels": [{"transition": "(+2/+1)", "caution": "Some of these results are doubtful; see the notes after them.", "from_the_vacuum_eV": {"HSE06": -6.14, "screened hybrid": -6.16, "r²SCAN+rVV10": -6.1, "rev-vdW-DF2": -6.11, "r²SCAN+rVV10 with spin–orbit coupling": -6.1, "r²SCAN+rVV10 in VASP": -6.1}, "above_the_valence_band_eV": {"HSE06": 0.97, "screened hybrid": 1.35, "r²SCAN+rVV10": 0.7, "rev-vdW-DF2": 0.49, "r²SCAN+rVV10 with spin–orbit coupling": 0.66}, "below_the_conduction_band_eV": {"HSE06": 1.08, "screened hybrid": 1.51, "r²SCAN+rVV10": 0.83, "rev-vdW-DF2": 0.65, "r²SCAN+rVV10 with spin–orbit coupling": 0.83}, "notes_on_the_results": {"caution": ["At the charge +1 the carrier is lower when spread over the cell in r²SCAN+rVV10, where a higher state that holds it is counted. In HSE06 the charge +1 is never the lowest (negative U)."]}}, {"transition": "(+1/0)", "caution": "Some of these results are doubtful; see the notes after them.", "from_the_vacuum_eV": {"HSE06": -7.06, "screened hybrid": -7.25, "r²SCAN+rVV10": -7.26, "rev-vdW-DF2": -7.19, "r²SCAN+rVV10 with spin–orbit coupling": -7.26, "r²SCAN+rVV10 in VASP": -7.27}, "above_the_valence_band_eV": {"HSE06": 0.04, "screened hybrid": 0.26, "r²SCAN+rVV10": -0.46, "rev-vdW-DF2": -0.6, "r²SCAN+rVV10 with spin–orbit coupling": -0.5}, "below_the_conduction_band_eV": {"HSE06": 2.01, "screened hybrid": 2.6, "r²SCAN+rVV10": 2.0, "rev-vdW-DF2": 1.73, "r²SCAN+rVV10 with spin–orbit coupling": 2.0}, "notes_on_the_results": {"caution": ["In HSE06 and the screened hybrid the perfect sheet's own level for trapped holes is deeper than this one or within 0.2 eV of it, so in this step the defect holds them little better, if at all. At the charge +1 the carrier is lower when spread over the cell in r²SCAN+rVV10, where a higher state that holds it is counted. In HSE06 the charge +1 is never the lowest (negative U)."]}}, {"transition": "(0/-1)", "from_the_vacuum_eV": {"HSE06": -5.27, "screened hybrid": -5.3, "r²SCAN+rVV10": -5.27, "rev-vdW-DF2": -5.37, "r²SCAN+rVV10 with spin–orbit coupling": -5.27, "r²SCAN+rVV10 in VASP": -5.27}, "above_the_valence_band_eV": {"HSE06": 1.84, "screened hybrid": 2.21, "r²SCAN+rVV10": 1.53, "rev-vdW-DF2": 1.22, "r²SCAN+rVV10 with spin–orbit coupling": 1.49}, "below_the_conduction_band_eV": {"HSE06": 0.22, "screened hybrid": 0.65, "r²SCAN+rVV10": 0.01, "rev-vdW-DF2": -0.08, "r²SCAN+rVV10 with spin–orbit coupling": 0.0}}, {"transition": "(-1/-2)", "from_the_vacuum_eV": {"HSE06": -4.67, "screened hybrid": -4.71, "r²SCAN+rVV10": -4.79, "r²SCAN+rVV10 with spin–orbit coupling": -4.79, "r²SCAN+rVV10 in VASP": -4.79}, "above_the_valence_band_eV": {"HSE06": 2.44, "screened hybrid": 2.79, "r²SCAN+rVV10": 2.01, "r²SCAN+rVV10 with spin–orbit coupling": 1.97}, "below_the_conduction_band_eV": {"HSE06": -0.38, "screened hybrid": 0.06, "r²SCAN+rVV10": -0.47, "r²SCAN+rVV10 with spin–orbit coupling": -0.47}}, {"transition": "(+2/0)", "from_the_vacuum_eV": {"HSE06": -6.6, "screened hybrid": -6.7, "r²SCAN+rVV10": -6.68, "rev-vdW-DF2": -6.65, "r²SCAN+rVV10 with spin–orbit coupling": -6.68, "r²SCAN+rVV10 in VASP": -6.69}, "above_the_valence_band_eV": {"HSE06": 0.51, "screened hybrid": 0.8, "r²SCAN+rVV10": 0.12, "rev-vdW-DF2": -0.05, "r²SCAN+rVV10 with spin–orbit coupling": 0.08}, "below_the_conduction_band_eV": {"HSE06": 1.55, "screened hybrid": 2.05, "r²SCAN+rVV10": 1.41, "rev-vdW-DF2": 1.19, "r²SCAN+rVV10 with spin–orbit coupling": 1.42}}], "agreement_of_the_methods": "HSE06, r²SCAN+rVV10 and rev-vdW-DF2 agree on the sign of the formation energy from the elements, and span 0.32 eV, or 8% of the largest. HSE06, screened hybrid, r²SCAN+rVV10 and rev-vdW-DF2 agree on its charge at mid-gap. From the vacuum, the 4 functionals' (+2/+1) levels span 0.06 eV, or 3% of HSE06's gap. From the vacuum, the 4 functionals' (+1/0) levels span 0.20 eV, or 10% of HSE06's gap. From the vacuum, the 4 functionals' (0/-1) levels span 0.10 eV, or 5% of HSE06's gap. From the vacuum, the 3 functionals' (-1/-2) levels span 0.12 eV, or 6% of HSE06's gap. From the vacuum, the 4 functionals' (+2/0) levels span 0.10 eV, or 5% of HSE06's gap.", "states": [{"charge": 2, "method": "HSE06", "net_spin_μB": 0, "structure": "One Nb lies 0.49 Å sideways from a site of Zr, with 5 S at 2.27, 2.37, 2.43, 2.53 and 2.64 Å, 1 P at 2.42 Å and 4 Zr at 3.42, 3.48, 3.63 and 3.80 Å. One P lies 0.49 Å inwards and 0.45 Å sideways from a site of S, with 1 S at 2.24 Å, 1 Nb at 2.42 Å and 2 Zr at 2.61 and 2.85 Å. The two sites are 2.56 Å apart. The sheet bends by 0.2 Å across the cell. The Nb and the P are 2.43 Å apart.", "Bader_charges_e": ["Nb +1.98", "P -0.51"], "one_electron_levels_in_the_gap_eV": {"HSE06": ["0.18: filled, 53% on S, 33% on P, 10% on Zr", "1.93: empty, 37% on S, 36% on Zr, 24% on Nb", "1.99 (×2): empty, 46% on Zr, 38% on S, 13% on Nb"], "r²SCAN+rVV10 with spin–orbit coupling": ["0.12 (×2): filled", "1.36 (×2): empty", "1.42 (×4): empty"]}, "charge_correction_eV": 1.77, "nearest_atoms": ["Nb 0.34 -1.06 0.04", "P -0.34 1.06 1.01", "S -1.50 0.46 -0.81", "S 1.91 -1.82 1.50", "S -0.03 -2.88 -1.43", "S 1.79 0.10 -1.53", "S -1.69 -1.88 1.53", "Zr -2.08 2.79 0.12", "Zr 1.80 2.44 -0.28", "Zr 1.89 -4.11 -0.06", "S -3.73 1.50 1.61", "Zr 3.80 -0.75 -0.15", "S -0.17 3.55 -1.46", "S 1.78 4.45 1.28", "S 3.54 1.36 1.27", "Zr -1.87 -3.94 0.12", "Zr -3.72 -0.76 0.39", "S -1.86 4.74 1.52"], "next_states_found": [{"higher_by_eV": {"HSE06": 0.06}, "net_spin_μB": 0, "structure": "One Nb lies 0.31 Å along the normal and 0.11 Å sideways from a site of Zr, with 5 S at 2.36, 2.43, 2.47, 2.51 and 2.64 Å, 1 P at 2.40 Å and 6 Zr at 3.63, 3.74, 3.76 (×2), 3.84 and 3.96 Å. One P lies 0.19 Å outwards and 0.87 Å sideways from a site of S, with 1 S at 2.13 Å, 1 Nb at 2.40 Å and 1 Zr at 2.82 Å. From it, that site's other neighbours are 1 Zr at 3.62 Å. The two sites are 2.57 Å apart. Of the host's atoms, these have drawn apart: S–Zr from 2.56 to 3.43 Å. The sheet bends by 0.3 Å across the cell. The Nb and the P are 2.40 Å apart."}, {"higher_by_eV": {"HSE06": 1.45}, "net_spin_μB": 0, "structure": "One Nb lies 0.16 Å along the normal and 0.22 Å sideways from a site of Zr, with 1 P at 2.32 Å, 5 S at 2.48 (×4) and 2.67 Å and 6 Zr at 3.55 (×2), 3.70 (×2) and 3.86 (×2) Å. One P lies 0.05 Å outwards and 0.05 Å sideways from a site of S, with 1 Nb at 2.32 Å and 2 Zr at 2.73 Å. The two sites are 2.56 Å apart. The sheet bends by 0.2 Å across the cell. The Nb and the P are 2.32 Å apart."}]}, {"charge": 1, "method": "HSE06", "net_spin_μB": 1, "structure": "One Nb lies 0.12 Å along the normal and 0.51 Å sideways from a site of Zr, with 5 S at 2.35 (×2), 2.47, 2.51 and 2.69 Å, 1 P at 2.46 Å and 4 Zr at 3.29, 3.40, 3.60 and 3.80 Å. One P lies 0.52 Å inwards and 0.43 Å sideways from a site of S, with 1 S at 2.24 Å, 1 Nb at 2.46 Å and 2 Zr at 2.58 and 2.81 Å. The two sites are 2.57 Å apart. The sheet bends by 0.2 Å across the cell. The Nb and the P are 2.46 Å apart.", "largest_moments_μB": ["Nb 0.59", "Zr 0.15", "S 0.07"], "Bader_charges_e": ["Nb +1.82", "P -0.55"], "one_electron_levels_in_the_gap_eV": {"HSE06": ["0.25: up, filled, 50% on S, 35% on P, 12% on Zr", "0.89: up, filled, 42% on Nb, 38% on S, 19% on Zr", "2.00 (×2): up, empty, 49% on Zr, 38% on S, 11% on Nb", "0.25: down, filled, 50% on S, 36% on P, 12% on Zr"], "r²SCAN+rVV10 with spin–orbit coupling": ["0.17 (×2): filled", "0.92: filled", "1.41: empty", "1.45: empty"]}, "charge_correction_eV": 0.45, "nearest_atoms": ["Nb 0.33 -1.07 -0.08", "P -0.33 1.07 0.95", "S -1.50 0.46 -0.86", "S -0.03 -2.94 -1.46", "S 1.90 -1.85 1.50", "S 1.83 0.17 -1.60", "S -1.69 -1.86 1.51", "Zr -2.06 2.79 0.09", "Zr 1.76 2.44 -0.35", "Zr 3.61 -0.78 -0.08", "Zr 1.90 -4.08 0.02", "S -3.75 1.52 1.58", "S 3.48 1.41 1.27", "S -0.19 3.60 -1.52", "S 1.75 4.46 1.25", "Zr -1.87 -3.91 0.14", "Zr -3.70 -0.75 0.38", "S -1.86 4.75 1.49"], "next_states_found": [{"higher_by_eV": {"HSE06": 0.04}, "net_spin_μB": 1, "structure": "One Nb lies 0.14 Å along the normal and 0.21 Å sideways from a site of Zr, with 1 P at 2.30 Å, 5 S at 2.46 (×2), 2.50 (×2) and 2.66 Å and 6 Zr at 3.56 (×2), 3.69 (×2) and 3.85 (×2) Å. One P lies 0.08 Å outwards from a site of S, with 1 Nb at 2.30 Å and 2 Zr at 2.75 Å. The two sites are 2.56 Å apart. The sheet bends by 0.1 Å across the cell. The Nb and the P are 2.30 Å apart."}]}, {"charge": 0, "method": "HSE06", "net_spin_μB": 0, "structure": "One Nb lies 0.19 Å along the normal and 0.22 Å sideways from a site of Zr, with 1 P at 2.28 Å, 5 S at 2.47 (×2), 2.50 (×2) and 2.83 Å and 6 Zr at 3.50 (×2), 3.66 (×2) and 3.83 (×2) Å. One P lies 0.12 Å outwards and 0.09 Å sideways from a site of S, with 1 Nb at 2.28 Å and 2 Zr at 2.67 Å. The two sites are 2.57 Å apart. The Nb and the P are 2.28 Å apart.", "Bader_charges_e": ["Nb +1.91", "P -0.96"], "one_electron_levels_in_the_gap_eV": {"HSE06": ["1.99: empty, 47% on Zr, 38% on S, 13% on Nb"], "r²SCAN+rVV10 with spin–orbit coupling": ["1.41 (×2): empty"]}, "nearest_atoms": ["Nb 0.00 -0.91 0.20", "P 0.00 0.91 1.58", "S 1.74 -0.10 -1.36", "S -1.74 -0.10 -1.36", "S 1.78 -2.19 1.41", "S -1.78 -2.19 1.41", "S 0.00 -3.19 -1.49", "Zr 1.85 2.06 0.03", "Zr -1.85 2.06 0.03", "S 0.00 3.12 -1.38", "Zr 1.78 -4.28 -0.14", "Zr -1.78 -4.28 -0.14", "Zr -3.65 -1.13 0.04", "Zr 3.65 -1.13 0.04", "S -1.84 4.17 1.47", "S 1.84 4.18 1.47", "S -3.67 0.99 1.47", "S 3.67 0.99 1.47"], "next_states_found": [{"higher_by_eV": {"HSE06": 1.4}, "net_spin_μB": 2, "structure": "One Nb lies 0.10 Å along the normal and 0.54 Å sideways from a site of Zr, with 5 S at 2.42 (×2), 2.48, 2.55 and 2.69 Å, 1 P at 2.46 Å and 5 Zr at 3.20, 3.26, 3.58, 3.77 and 4.07 Å. One P lies 0.52 Å inwards and 0.45 Å sideways from a site of S, with 1 S at 2.25 Å, 1 Nb at 2.46 Å and 2 Zr at 2.58 and 2.79 Å. The two sites are 2.57 Å apart. The sheet bends by 0.2 Å across the cell. The Nb and the P are 2.46 Å apart."}]}, {"charge": -1, "method": "HSE06", "net_spin_μB": 1, "structure": "One Nb lies 0.14 Å along the normal and 0.16 Å sideways from a site of Zr, with 1 P at 2.34 Å, 5 S at 2.53 (×2), 2.56 (×2) and 2.72 Å and 6 Zr at 3.50 (×2), 3.56 (×2) and 3.76 (×2) Å. One P lies 0.09 Å outwards and 0.08 Å sideways from a site of S, with 1 Nb at 2.34 Å and 2 Zr at 2.61 Å. The two sites are 2.57 Å apart. The Nb and the P are 2.33 Å apart.", "largest_moments_μB": ["Nb 0.65", "Zr 0.06", "Zr 0.06"], "Bader_charges_e": ["Nb +1.78", "P -1.08"], "one_electron_levels_in_the_gap_eV": {"HSE06": ["1.15: up, filled, 46% on Nb, 35% on S, 18% on Zr"], "r²SCAN+rVV10 with spin–orbit coupling": ["1.17: filled"]}, "charge_correction_eV": 0.44, "nearest_atoms": ["Nb 0.00 -0.94 0.17", "P 0.00 0.94 1.55", "S 0.00 -3.16 -1.40", "S 1.78 -0.06 -1.40", "S -1.78 -0.06 -1.40", "Zr -1.81 2.05 0.04", "Zr 1.81 2.05 0.03", "S -1.80 -2.19 1.49", "S 1.80 -2.19 1.49", "S 0.00 3.15 -1.40", "Zr -3.56 -1.10 0.06", "Zr 3.56 -1.10 0.06", "Zr 1.79 -4.24 -0.02", "Zr -1.79 -4.24 -0.01", "S -3.68 1.02 1.47", "S 3.68 1.02 1.47", "S -1.84 4.21 1.46", "S 1.84 4.21 1.46"]}, {"charge": -2, "method": "HSE06", "net_spin_μB": 2, "structure": "One Nb lies 0.09 Å along the normal and 0.13 Å sideways from a site of Zr, with 1 P at 2.43 Å, 5 S at 2.55 (×3), 2.62 and 2.67 Å and 6 Zr at 3.41, 3.51 (×2), 3.57, 3.68 and 3.71 Å. One P lies 0.11 Å outwards and 0.07 Å sideways from a site of S, with 1 Nb at 2.43 Å and 2 Zr at 2.50 and 2.55 Å. The two sites are 2.57 Å apart. The Nb and the P are 2.42 Å apart.", "largest_moments_μB": ["Nb 1.02", "Zr 0.16", "Zr 0.10", "S 0.08", "Zr 0.08", "S 0.06", "Zr 0.06"], "Bader_charges_e": ["Nb +1.68", "P -1.15"], "one_electron_levels_in_the_gap_eV": {"HSE06": ["1.27: up, filled, 44% on Nb, 34% on S, 21% on Zr", "1.54: up, filled, 31% on Nb, 31% on Zr, 26% on S, 12% on P", "0.12: down, filled, 72% on S, 15% on P, 10% on Zr"], "r²SCAN+rVV10 with spin–orbit coupling": ["1.16: filled", "1.42: filled"]}, "charge_correction_eV": 1.77, "nearest_atoms": ["Nb -0.04 -0.97 0.12", "P 0.04 0.97 1.57", "Zr -1.75 1.97 0.04", "Zr 1.77 2.04 0.11", "S 1.79 -0.04 -1.39", "S 0.00 -3.16 -1.41", "S -1.81 -0.05 -1.46", "S -1.82 -2.19 1.49", "S 1.81 -2.17 1.54", "Zr -3.55 -1.09 0.02", "Zr 3.54 -1.08 0.08", "S 0.02 3.16 -1.40", "Zr 1.77 -4.18 0.04", "Zr -1.81 -4.23 -0.02", "S 3.71 1.03 1.50", "S -3.68 1.01 1.46", "S -1.84 4.22 1.48", "S 1.86 4.25 1.48"], "next_states_found": [{"higher_by_eV": {"HSE06": 0.09}, "net_spin_μB": 0, "structure": "One Nb lies 0.11 Å along the normal and 0.16 Å sideways from a site of Zr, with 1 P at 2.36 Å, 5 S at 2.52 (×2), 2.54, 2.60 and 2.70 Å and 6 Zr at 3.44, 3.50 (×2), 3.58 and 3.74 (×2) Å. One P lies 0.10 Å outwards and 0.09 Å sideways from a site of S, with 1 Nb at 2.36 Å and 2 Zr at 2.54 and 2.61 Å. The two sites are 2.57 Å apart. The Nb and the P are 2.36 Å apart. Its moments are opposed (a broken-symmetry state), so this isn't a true gap between multiplets."}]}], "lowest_neutral_shapes_of_the_search": [{"method": "r²SCAN+rVV10, roughly, in the small cell", "above_the_lowest_eV": 0.0, "net_spin_μB": 0, "structure": "One Nb lies 0.18 Å along the normal and 0.19 Å sideways from a site of Zr, with 1 P at 2.31 Å, 5 S at 2.49 (×2), 2.50 (×2) and 2.79 Å and 6 Zr at 3.53 (×2), 3.67 (×2) and 3.81 (×2) Å. One P lies 0.10 Å outwards and 0.08 Å sideways from a site of S, with 1 Nb at 2.31 Å and 2 Zr at 2.65 and 2.67 Å. The two sites are 2.57 Å apart. The Nb and the P are 2.31 Å apart."}, {"method": "r²SCAN+rVV10, roughly, in the small cell", "above_the_lowest_eV": 1.8, "net_spin_μB": 2, "structure": "One Nb lies 0.13 Å along the normal and 0.53 Å sideways from a site of Zr, with 5 S at 2.37, 2.44, 2.50, 2.53 and 2.63 Å, 1 P at 2.50 Å and 5 Zr at 3.21, 3.33, 3.54, 3.93 and 3.97 Å. One P lies 0.49 Å inwards and 0.44 Å sideways from a site of S, with 1 S at 2.27 Å, 1 Nb at 2.50 Å and 2 Zr at 2.54 and 2.79 Å. The two sites are 2.56 Å apart. The Nb and the P are 2.49 Å apart."}, {"method": "r²SCAN+rVV10, roughly, in the small cell", "above_the_lowest_eV": 2.09, "net_spin_μB": 2, "structure": "One Nb lies 0.17 Å along the normal and 0.40 Å sideways from a site of Zr, with 5 S at 2.34, 2.46 (×2), 2.51 and 2.54 Å and 6 Zr at 3.28, 3.49, 3.51, 3.69, 4.01 and 4.06 Å. One P lies 0.33 Å outwards and 0.92 Å sideways from a site of S, with 1 S at 2.16 Å and 2 Zr at 2.59 and 2.67 Å. The two sites are 2.57 Å apart. Of the host's atoms, these have drawn apart: S–Zr from 2.57 to 3.44 Å. The Nb and the P are 3.91 Å apart."}], "run_times": ["r²SCAN+rVV10 single point in our DFT code (36 atoms): 11 s on 4 vCPUs (AMD EPYC).", "r²SCAN+rVV10 rough relaxations of the search, up to eight in turn, in our DFT code, 15 runs (36 atoms): 56 to 980 s each on 4 vCPUs (AMD EPYC 9755).", "relaxations with a learned potential, and not DFT (36 atoms): 3 s on one shared H100.", "r²SCAN+rVV10 single point in our DFT code, 7 runs (108 atoms): 29 to 163 s each on 16 vCPUs (AMD EPYC, AMD EPYC 9755).", "r²SCAN+rVV10 relaxation in our DFT code, 10 runs (108 atoms): 135 to 522 s each on 16 vCPUs (AMD EPYC 9755).", "HSE06 single point in our DFT code (108 atoms): 15 s on one H200.", "HSE06 relaxation in our DFT code, 13 runs (108 atoms): 13 to 37 s each on one H100.", "HSE06 search for a lower electronic state in our DFT code, 7 runs (108 atoms): 31 to 49 s each on one H100.", "r²SCAN+rVV10 search for a lower electronic state in our DFT code, 7 runs (108 atoms): 370 to 917 s each on 16 vCPUs (AMD EPYC 9755).", "screened hybrid single point in our DFT code (108 atoms): 24 s on one H100.", "screened hybrid single point with a search for a lower electronic state in our DFT code, 5 runs (108 atoms): 38 to 121 s each on one H100.", "rev-vdW-DF2 single point in our DFT code (108 atoms): 21 s on 16 vCPUs (AMD EPYC).", "rev-vdW-DF2 relaxation with a search for a lower electronic state in our DFT code, 5 runs (108 atoms): 157 to 394 s each on 16 vCPUs (AMD EPYC 9755).", "r²SCAN+rVV10 spin–orbit single point in our DFT code (108 atoms): 16 s on one H200.", "r²SCAN+rVV10 spin–orbit single point with a search for a lower electronic state in our DFT code, 5 runs (108 atoms): 17 to 34 s each on one H100."]}